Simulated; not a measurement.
{"formula": "CaZr2Pd9", "space_group": "P4/mmm", "property": "orbital make-up of the electronic states", "method": {"name": "r²SCAN, with Löwdin's projections of the states", "program": "our DFT code", "known_error": "In our tests on 61 crystals, our DFT code and VASP agreed within 0.05 eV on a centre and 1 point on a share nine times in ten, but another choice of orbitals often changes a share by 10 to 60% of itself, and typically moves a centre by 0.1 eV, or by 0.3 for an early metal's d and 0.7 for a metal's p."}, "notes": ["Our DFT code projects the states on free atoms' orbitals, made orthogonal by Löwdin's method, and our own script averages over energy, so counts and shares are approximate.", "A shell's centre is the mean energy of the middle 80% of its filled states, over all its element's atoms, and its marks are the means around their 10% and 90% points. Its count includes its share of the bonds, so a formally empty shell has one too.", "Energies are from the Fermi level, and states are counted down to −12 eV, or −17 for Zr 4d. A shell may have gaps between its marks, so its centre is a mean and needn't be a level. Weight in a distant band can pull a mark far out, and the centre too.", "Densities of states are of both spins, and are converged to about 5%, except beside narrow peaks and in dips. Those at the Fermi level are averaged over about 0.1 eV, so beside a steep edge they take in its tail.", "The empty d shell of Ca is projected on for the shares, and not for the counts.", "The d shell of Ca is wide enough to take in part of the neighbours' states, so its weight at the Fermi level can be too high."], "caution": "Some of these results are doubtful; see the notes after them.", "structure": {"cell": {"a": 4.024, "c": 12.115}, "sites": [["Ca", "1a", 0, 0, 0], ["Zr", "2g", 0, 0, 0.3321], ["Pd", "1c", 0.5, 0.5, 0], ["Pd", "2e", 0, 0.5, 0.5], ["Pd", "2h", 0.5, 0.5, 0.3384], ["Pd", "4i", 0, 0.5, 0.1767]], "relaxed_in": "r²SCAN", "starting_structure": "a calculated one from the Alexandria database"}, "values": {"filled_shells": {"Zr 4d": {"electrons_per_atom": 2.8, "centre_eV": -3.13, "lower_mark_eV": -4.9, "upper_mark_eV": -0.6}, "Pd 4d": {"electrons_per_atom": 9.4, "centre_eV": -2.84, "lower_mark_eV": -4.6, "upper_mark_eV": -1.1}}, "states_at_the_fermi_level_per_eV_per_atom": 0.26, "mean_states_per_eV_per_atom_in_ranges_from_the_fermi_level": {"−1.5 to 0 eV": 0.9, "−0.3 to 0 eV": 0.39, "0 to 0.3 eV": 0.22, "0 to 1.5 eV": 0.19}, "shares_at_the_fermi_level_percent": {"Zr 4d": 28, "Pd 4d": 22, "Ca 3d": 7, "the rest": 43}, "states_at_the_fermi_level_per_eV_per_atom_of_its_element": {"Ca 3d": 0.23, "Zr 4d": 0.44, "Pd 4d": 0.077}}, "ground_state": {"method": "r²SCAN", "program": "our DFT code", "energy_above_hull_meV_per_atom": 0, "magnetic_order": "none"}, "notes_on_the_results": {"notes": ["Within 1.5 eV of the Fermi level the density of states, per eV and atom and averaged over about 0.1 eV, is highest (1.45) at the lower end of that range. Within 1.5 eV of the Fermi level it is lowest (0.048) at +1.15 eV.", "The rest of the states lies in shells that aren't named, such as most elements' outer s, or in no orbital, as between the atoms. At the Fermi level it is so large that the named shells are a poor description. Most metals' empty p shells aren't projected on, so their neighbours' counts and shares take in part of that weight."]}, "run_times": {"this_property": ["Our DFT code, r²SCAN single point with density of states, 2 runs (12 atoms, 243 k-points, 1,536-point k-mesh for the density of states): 16 to 23 s each on 16 vCPUs (AMD EPYC).", "Of these, the runs added for the analysis of the shells (methods run: r²SCAN) used 6.1 vCPU-minutes.", "Of these, the runs added for the analysis of the Fermi level (methods run: r²SCAN) used 4.3 vCPU-minutes.", "A calculation may also rest on runs that weren't added for it."]}}